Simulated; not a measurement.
{"series": "added HBr, on bare α-MoO₃(010)", "what_changes": "the coverage", "about": "These values are gathered from the members' own records, and the series may have further members that aren't given here. A pair of members is compared in the methods that have both. The methods disagree on it if two put it in opposite orders, each by more than any stated margin, and it's otherwise too close to tell if one is within that margin. Signs are counted likewise. A percentage is null where the mean size is within the margin. Agreement between methods doesn't show that they're right.", "quantities": [{"quantity": "the mean energy of HBr(g) → HBr(surface, split or whole), in eV", "methods_and_checks": ["r²SCAN+rVV10, on the lowest structures that a search on learned potentials and DFT's relaxations found. A mean or a change counts from the starting surface. RPBE, rev-vdW-DF2 and HSE06 are single points on the r²SCAN+rVV10 structures and lattice, and of those only rev-vdW-DF2 has dispersion. The cell keeps the untreated lattice, so a modified layer can be strained. Energies have no zero-point, thermal or spin–orbit terms, and none is a barrier. These values haven't been checked against measurements."], "members": [{"member": "0.8 per nm², or 1/9 for each (1×1) cell of the unreconstructed face", "note": "The added atoms lie on the surface, and break none of its back bonds. Still whole: 1 of the 1 HBr. At least one group is held only by a long bond or hydrogen bond, which the counts of bonds, here and in the removals, can leave out.", "r²SCAN+rVV10": -0.19, "RPBE": 0.15, "rev-vdW-DF2": -0.14, "HSE06": 0.02}, {"member": "1.5 per nm², or 2/9 for each (1×1) cell of the unreconstructed face", "note": "The added atoms lie on the surface, and break none of its back bonds. Still whole: 2 of the 2 HBr.", "r²SCAN+rVV10": -0.22, "RPBE": 0.13, "rev-vdW-DF2": -0.18, "HSE06": 0.0}, {"member": "3.1 per nm², or 4/9 for each (1×1) cell of the unreconstructed face", "note": "Back bonds broken in the cell: 5. Added atoms that lie beneath a neighbour, other than H on N, O or a halogen: 2. Atoms other than H, N, O, S and halogens that lie over 1.2 Å from the starting places that they best match: 1 Mo (up to 5.1 Å; 1 lifted by over 1.5 Å, and at most 4.0). Still whole: 0 of the 4 HBr. Formed, and still on the surface: 1 H₂O (1 bonded to an atom of the surface).", "r²SCAN+rVV10": -0.43, "RPBE": -0.06, "rev-vdW-DF2": -0.36, "HSE06": -0.24}, {"member": "5.4 per nm², or 7/9 for each (1×1) cell of the unreconstructed face", "note": "Back bonds broken in the cell: 7. Added atoms that lie beneath a neighbour, other than H on N, O or a halogen: 1. Atoms other than H, N, O, S and halogens that lie over 1.2 Å from the starting places that they best match: 3 Mo (up to 4.7 Å; 3 lifted by over 1.5 Å, and at most 4.2). Still whole: 0 of the 7 HBr. Formed, and still on the surface: 1 H₂O and 1 H₃O⁺.", "r²SCAN+rVV10": -0.43, "RPBE": -0.16, "rev-vdW-DF2": -0.41, "HSE06": -0.27}, {"member": "7.0 per nm², or 1 for each (1×1) cell of the unreconstructed face", "note": "Back bonds broken in the cell: 9. Added atoms that lie beneath a neighbour, other than H on N, O or a halogen: 3. Atoms other than H, N, O, S and halogens that lie over 1.2 Å from the starting places that they best match: 3 Mo (up to 4.7 Å; 3 lifted by over 1.5 Å, and at most 3.5). Still whole: 0 of the 9 HBr. Formed, and still on the surface: 3 H₂O.", "r²SCAN+rVV10": -0.53, "RPBE": -0.1, "rev-vdW-DF2": -0.49, "HSE06": -0.29}, {"member": "10.8 per nm², or 14/9 for each (1×1) cell of the unreconstructed face", "note": "Back bonds broken in the cell: 9. Added atoms that lie beneath a neighbour, other than H on N, O or a halogen: 3. Atoms other than H, N, O, S and halogens that lie over 1.2 Å from the starting places that they best match: 3 Mo (up to 7.7 Å; 3 lifted by over 1.5 Å, and at most 7.6). Still whole: 0 of the 14 HBr. Formed, and still on the surface: 4 H₂O (1 bonded to an atom of the surface) and 1 H₃O⁺.", "r²SCAN+rVV10": -0.51, "RPBE": -0.15, "rev-vdW-DF2": -0.46, "HSE06": -0.32}], "agreement": {"margin": 0.03, "all methods": {"on_each_member's_sign": {"agree": 4, "disagree": 2}, "on_each_pair's_order": {"agree": 10, "disagree": 1, "too_close_to_tell": 4}}, "RPBE against r²SCAN+rVV10": {"on_each_member's_sign": {"agree": 4, "disagree": 2}, "on_each_pair's_order": {"agree": 10, "disagree": 1, "too_close_to_tell": 4}, "mean_difference": 0.353, "mean_absolute_difference_as_percent_of_the_mean_size": 91.8, "mean_absolute_difference_in_changes_between_members_as_percent_of_their_mean_size": 35.0}, "rev-vdW-DF2 against r²SCAN+rVV10": {"on_each_member's_sign": {"agree": 6, "disagree": 0}, "on_each_pair's_order": {"agree": 12, "disagree": 0, "too_close_to_tell": 3}, "mean_difference": 0.045, "mean_absolute_difference_as_percent_of_the_mean_size": 11.7, "mean_absolute_difference_in_changes_between_members_as_percent_of_their_mean_size": 11.3}, "HSE06 against r²SCAN+rVV10": {"on_each_member's_sign": {"agree": 4, "disagree": 0, "too_close_to_tell": 2}, "on_each_pair's_order": {"agree": 11, "disagree": 0, "too_close_to_tell": 4}, "mean_difference": 0.202, "mean_absolute_difference_as_percent_of_the_mean_size": 52.4, "mean_absolute_difference_in_changes_between_members_as_percent_of_their_mean_size": 19.8}}}, {"quantity": "the rise of the vacuum level over the slab's inside, in eV", "methods_and_checks": [{"for": ["0.8 per nm², or 1/9 for each (1×1) cell of the unreconstructed face", "1.5 per nm², or 2/9 for each (1×1) cell of the unreconstructed face"], "about": "r²SCAN+rVV10, on the lowest structures that a search on learned potentials and DFT's relaxations found. A mean or a change counts from the starting surface. RPBE, rev-vdW-DF2 and HSE06 are single points on the r²SCAN+rVV10 structures and lattice, and of those only rev-vdW-DF2 has dispersion. The cell keeps the untreated lattice, so a modified layer can be strained. Energies have no zero-point, thermal or spin–orbit terms, and none is a barrier. These values haven't been checked against measurements."}, {"for": ["3.1 per nm², or 4/9 for each (1×1) cell of the unreconstructed face", "5.4 per nm², or 7/9 for each (1×1) cell of the unreconstructed face", "7.0 per nm², or 1 for each (1×1) cell of the unreconstructed face", "10.8 per nm², or 14/9 for each (1×1) cell of the unreconstructed face"], "about": "r²SCAN+rVV10, on the lowest structures that a search on learned potentials and DFT's relaxations found. A mean or a change counts from the starting surface. RPBE, rev-vdW-DF2 and HSE06 are single points on the r²SCAN+rVV10 structures and lattice, and of those only rev-vdW-DF2 has dispersion. The cell keeps the untreated lattice, so a modified layer can be strained. Energies have no zero-point, thermal or spin–orbit terms, and none is a barrier. These values haven't been checked against measurements. A rebuilt layer's shift of levels depends on the structure that its search ended in, which all the methods share. In 76 such layers a second search moved it by a mean 22% (0.24 eV) in r²SCAN+rVV10, and by up to 2 eV, with a change of sign. It moved 78 plain overlayers' shifts by a mean 4%, and seven of those by 0.05 to 0.5 eV."}], "members": [{"member": "0.8 per nm², or 1/9 for each (1×1) cell of the unreconstructed face", "r²SCAN+rVV10": -0.06, "RPBE": -0.05, "rev-vdW-DF2": -0.07, "HSE06": -0.04}, {"member": "1.5 per nm², or 2/9 for each (1×1) cell of the unreconstructed face", "r²SCAN+rVV10": -0.02, "RPBE": -0.02, "rev-vdW-DF2": -0.04, "HSE06": 0.01}, {"member": "3.1 per nm², or 4/9 for each (1×1) cell of the unreconstructed face", "r²SCAN+rVV10": -0.39, "RPBE": -0.36, "rev-vdW-DF2": -0.42, "HSE06": -0.35}, {"member": "5.4 per nm², or 7/9 for each (1×1) cell of the unreconstructed face", "r²SCAN+rVV10": -0.56, "RPBE": -0.54, "rev-vdW-DF2": -0.6, "HSE06": -0.55}, {"member": "7.0 per nm², or 1 for each (1×1) cell of the unreconstructed face", "r²SCAN+rVV10": -1.37, "RPBE": -1.31, "rev-vdW-DF2": -1.39, "HSE06": -1.39}, {"member": "10.8 per nm², or 14/9 for each (1×1) cell of the unreconstructed face", "r²SCAN+rVV10": -0.74, "RPBE": -0.72, "rev-vdW-DF2": -0.82, "HSE06": -0.7}], "agreement": {"margin": 0.03, "all methods": {"on_each_member's_sign": {"agree": 5, "disagree": 0, "too_close_to_tell": 1}, "on_each_pair's_order": {"agree": 14, "disagree": 0, "too_close_to_tell": 1}}, "RPBE against r²SCAN+rVV10": {"on_each_member's_sign": {"agree": 5, "disagree": 0, "too_close_to_tell": 1}, "on_each_pair's_order": {"agree": 14, "disagree": 0, "too_close_to_tell": 1}, "mean_difference": 0.0233, "mean_absolute_difference_as_percent_of_the_mean_size": 4.5, "mean_absolute_difference_in_changes_between_members_as_percent_of_their_mean_size": 4.0}, "rev-vdW-DF2 against r²SCAN+rVV10": {"on_each_member's_sign": {"agree": 5, "disagree": 0, "too_close_to_tell": 1}, "on_each_pair's_order": {"agree": 14, "disagree": 0, "too_close_to_tell": 1}, "mean_difference": -0.0333, "mean_absolute_difference_as_percent_of_the_mean_size": 6.4, "mean_absolute_difference_in_changes_between_members_as_percent_of_their_mean_size": 4.7}, "HSE06 against r²SCAN+rVV10": {"on_each_member's_sign": {"agree": 5, "disagree": 0, "too_close_to_tell": 1}, "on_each_pair's_order": {"agree": 15, "disagree": 0}, "mean_difference": 0.02, "mean_absolute_difference_as_percent_of_the_mean_size": 5.1, "mean_absolute_difference_in_changes_between_members_as_percent_of_their_mean_size": 4.5}}}, {"quantity": "the energy to take off H₂O(g), in eV", "methods_and_checks": ["r²SCAN+rVV10. Each value is one local removal from the lowest structure that a search found, with ligands from within 5 Å. What stays behind was only relaxed, so a value is an upper bound, and can jump by several eV between members with the atom that was within reach and how well its hole heals. All the methods share those structures, so their agreement doesn't make such a jump a trend in etching. None has been checked against a measurement. RPBE, rev-vdW-DF2 and HSE06 are single points on the r²SCAN+rVV10 structures and lattice, and of those only rev-vdW-DF2 has dispersion. The cell keeps the untreated lattice, so a modified layer can be strained. Energies have no zero-point, thermal or spin–orbit terms, and none is a barrier."], "members": [{"member": "1.5 per nm², or 2/9 for each (1×1) cell of the unreconstructed face", "note": "Bonds cut: 1 Mo–O and 2 Br–H. It had none of its 2 ligands, and took 2 from other atoms.", "r²SCAN+rVV10": 0.98, "RPBE": 1.23, "rev-vdW-DF2": 0.93, "HSE06": 1.12}, {"member": "3.1 per nm², or 4/9 for each (1×1) cell of the unreconstructed face", "note": "Bonds cut: 1 Mo–O. It had 2 of its 2 ligands already.", "r²SCAN+rVV10": 1.49, "RPBE": 0.47, "rev-vdW-DF2": 1.32, "HSE06": 0.99}, {"member": "5.4 per nm², or 7/9 for each (1×1) cell of the unreconstructed face", "note": "Bonds cut: 2 O–H. It had 2 of its 2 ligands, but by the net change it left 1 of those behind, and took 1 from other atoms. With the rest in its lowest known form it would be 1.03 eV in r²SCAN+rVV10.", "r²SCAN+rVV10": 1.53, "RPBE": 1.31, "rev-vdW-DF2": 1.57, "HSE06": 1.48}, {"member": "7.0 per nm², or 1 for each (1×1) cell of the unreconstructed face", "note": "Bonds cut: none. It had 2 of its 2 ligands already.", "r²SCAN+rVV10": 0.92, "RPBE": 0.11, "rev-vdW-DF2": 0.82, "HSE06": 0.52}], "agreement": {"margin": 0.03, "all methods": {"on_each_member's_sign": {"agree": 4, "disagree": 0}, "on_each_pair's_order": {"agree": 5, "disagree": 1}}, "RPBE against r²SCAN+rVV10": {"on_each_member's_sign": {"agree": 4, "disagree": 0}, "on_each_pair's_order": {"agree": 5, "disagree": 1}, "mean_difference": -0.45, "mean_absolute_difference_as_percent_of_the_mean_size": 46.7, "mean_absolute_difference_in_changes_between_members_as_percent_of_their_mean_size": 188.0}, "rev-vdW-DF2 against r²SCAN+rVV10": {"on_each_member's_sign": {"agree": 4, "disagree": 0}, "on_each_pair's_order": {"agree": 6, "disagree": 0}, "mean_difference": -0.07, "mean_absolute_difference_as_percent_of_the_mean_size": 7.3, "mean_absolute_difference_in_changes_between_members_as_percent_of_their_mean_size": 29.1}, "HSE06 against r²SCAN+rVV10": {"on_each_member's_sign": {"agree": 4, "disagree": 0}, "on_each_pair's_order": {"agree": 5, "disagree": 1}, "mean_difference": -0.202, "mean_absolute_difference_as_percent_of_the_mean_size": 22.2, "mean_absolute_difference_in_changes_between_members_as_percent_of_their_mean_size": 97.0}}}]}